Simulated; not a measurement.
{"formula": "NaBaPuCl6", "space_group": "P-31c", "property": "relaxed structure and formation energy", "method": {"name": "r²SCAN+U (U = 1 eV on Pu)", "program": "dft", "known_error": "On 18 oxides and halides of Np and Pu in our tests, each left out of the fit of its elements' energies, it missed measured formation enthalpies by 0.04 eV per atom on average, but, partly against estimated enthalpies, it put some halides 0.05 to 0.27 too low."}, "notes": ["A learned potential took the relaxation's first steps, and DFT finished it. No distortion of lower symmetry was looked for, except any that an order of spins or orbitals brings, so the crystal may be unstable against one.", "The values with spin–orbit coupling rest on a further run, with no atom moved and the spins started along c. All the others leave it out.", "The hull is built from a list of measured and predicted phases of these elements, in the same method. Most of those were relaxed by a learned potential and then loosely by DFT, which in a few left the potential's cell as it was.", "The energies of the metals with a U, and of O₂, F₂ and Cl₂, each have a shift that is fitted to measured formation enthalpies.", "The density takes Pu's mass number as 244.", "The formation energy is relative to bcc Na, bcc Ba, Pu's fitted energy and Cl₂'s fitted energy.", "Our list of phases has no other structure of this formula, so none was compared.", "The moments on plutonium are the spins alone, without the orbital moment, which opposes the spin and is usually as large or larger. The real moments on plutonium, and their order, may be quite different, or they may vanish. With five 5f electrons plutonium's real moment is about 1 μB at most, and with six it is zero, so a larger spin here doesn't mean a larger real moment.", "Plutonium has no stable isotope, so this crystal is radioactive.", "The formation energy isn't corrected for spin–orbit coupling.", "In our tests on NpO₂ and PuO₂, the gap in r²SCAN+U was 0.9 to 1.4 eV too narrow (against the measured gaps in McCleskey et al., J. Appl. Phys. 113, 013515, 2013).", "With spin–orbit coupling a gap in r²SCAN+U is usually too narrow, so it needn't be nearer the real one than the gap without.", "r²SCAN+U can choose the wrong magnetic order, or give one to a crystal that really has none."], "caution": "Some of these results are doubtful; see the notes after them.", "structure": {"cell": {"a": 7.127, "c": 13.211}, "sites": [["Na", "2c", "1/3", "2/3", 0.25], ["Ba", "2b", 0, 0, 0], ["Pu", "2d", "2/3", "1/3", 0.25], ["Cl", "12i", 0.0059, 0.3587, 0.6339]], "relaxed_in": "r²SCAN+U (U = 1 eV on Pu)", "before_relaxation": {"source": "a calculated one from the Alexandria database", "space_group": "P-31c", "cell": {"a": 7.215, "c": 13.258}, "sites": [["Na", "2c", "1/3", "2/3", 0.25], ["Ba", "2b", 0, 0, 0], ["Pu", "2d", "2/3", "1/3", 0.25], ["Cl", "12i", 0.0113, 0.3594, 0.6355]]}}, "values": {"formation_energy_eV_per_atom": -2.494, "energy_above_hull_meV_per_atom": 41, "band_gap_eV": 2.06, "gap_is_direct": true, "least_direct_gap_eV": 2.06, "density_g_per_cm3": 3.53, "volume_Å3_per_atom": 32.29, "magnetic_order": "ferromagnetic", "kind_of_order_is_decided_in_this_method": false, "net_moment_μB_per_formula_unit": 5.0, "band_gap_with_spin_orbit_eV": 1.9, "dimensions_of_bonding": 3, "is_polar": false, "nearest_neighbours_Å": {"Pu–Cl": 2.74, "Na–Cl": 2.79, "Ba–Cl": 3.09}, "neighbours": {"Na": "6 Cl at 2.79 Å [NaCl₆ octahedron, angles 83 to 93°]", "Ba": "6 Cl at 3.09 Å [BaCl₆ octahedron]", "Pu": "6 Cl at 2.74 Å [PuCl₆ octahedron, angles 85 to 92°]", "Cl": "1 Pu at 2.74 Å, 1 Na at 2.79 Å and 1 Ba at 3.09 Å"}, "lowest_mixture_of_other_formulas": [{"formula": "PuCl3", "space_group": "P6_3/m", "share_of_atoms": 0.444, "formation_energy_eV_per_atom": -2.461, "structure_is_from": "the Materials Project"}, {"formula": "BaCl2", "space_group": "Fm-3m", "share_of_atoms": 0.333, "formation_energy_eV_per_atom": -2.935, "structure_is_from": "the Materials Project"}, {"formula": "NaCl", "space_group": "Fm-3m", "share_of_atoms": 0.222, "formation_energy_eV_per_atom": -2.086, "structure_is_from": "the Materials Project"}], "energy_above_that_mixture_meV_per_atom": 41}, "notes_on_the_results": {"notes": ["Through its 6 Cl, Na shares edges with 3 Pu, and corners with 6 Ba. Through its 6 Cl, Ba shares corners with 6 Na and 6 Pu. Through its 6 Cl, Pu shares edges with 3 Na, and corners with 6 Ba.", "The BaCl₂ in the mixture lies 4 meV per atom below its usual form, which is in space group Pnma (COD 1528836).", "The magnetic order is undecided, since the lowest states are too close to rank with confidence. The spins lie 7.1 Å or more apart and hardly couple, so they would be paramagnetic at all but the lowest temperatures.", "An order of the f orbitals strains the crystal by up to 0.5% and shifts atoms by up to 0.01 Å, which is averaged out in the structure that is given. Before that averaging, Pu has 6 Cl (4 at 2.73 and 2 at 2.75 Å).", "Occupations of the f shells' natural orbitals, out of 1 for each spin, with U = 1 eV on Pu: Pu, majority 1.00, 0.99 × 4, 0.07, 0.06 and minority 0.04 × 2, 0.03, 0.01 × 3, 0.00. These 5f orbitals are found without spin–orbit coupling, which would mix them, so the real states are combinations of them.", "The electrons with a U may settle in several states, and this is the lowest that a search found in this cell. The orbitals with a U have less symmetry than the starting structure, and the atoms were free to follow.", "The band gap is direct, at M. Both edges of the gap belong to the majority spin. The valence bands are as high at L, to within 0.01 eV."]}, "run_times": {"relaxation_and_ground_state": ["The learned potential PET-OMat, first guess at the structure, which DFT may not use (18 atoms): 14 s on 4 vCPUs (Intel Xeon).", "r²SCAN+U single point, 10 runs (18 atoms, spin-polarised): from 33 s (8 k-points, light settings) to 8.5 min (32 k-points) on 4 vCPUs (Intel Xeon), summing to 30 min.", "r²SCAN+U single point, 11 runs (spin-polarised): from 21 s (18 atoms, 24 k-points, light settings) to 4.5 min (18 atoms, 32 k-points) on 16 vCPUs, summing to 11 min.", "r²SCAN+U search for the lowest filling of the orbitals, 3 runs (18 atoms, spin-polarised, light settings): from 43 s (4 k-points) to 10 min (2×2×2 k-mesh) on 4 vCPUs (Intel Xeon), summing to 15 min.", "r²SCAN+U single point, with its SCF unconverged (18 atoms, 32 k-points, spin-polarised): 11 min on 4 vCPUs (Intel Xeon).", "r²SCAN+U relaxation, 5 runs (18 atoms, spin-polarised): from 1.7 min (16 k-points, 6 steps) to 9.0 min (32 k-points, 6 steps) on 16 vCPUs, summing to 28 min.", "r²SCAN+U single point with band energies, 3 runs (18 atoms, spin-polarised): from 38 s (12 k-points, bands at 13 k-points) to 2.0 min (75 k-points, bands at 59 k-points) on 16 vCPUs (Intel Xeon), summing to 4.4 min.", "r²SCAN+U+SOC single point with band energies, 2 runs (18 atoms, 12 k-points): 2.1 min (bands at 13 k-points) and 17 min (with a search for the band edges over many further k-points) on 16 vCPUs.", "Together these used 20 vCPU-hours."]}}